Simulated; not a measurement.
{"formula": "V2WPd", "space_group": "Cmmm", "property": "relaxed structure and formation energy", "method": {"name": "r²SCAN", "program": "dft", "known_error": "On magnetic metals in our tests, it missed measured formation enthalpies by 0.08 eV per atom and volumes by 2% on average. Its competing phases and elements may have used any of our builds. Put on one zero, their energies agreed within 0.13 meV per atom in nine of ten, but about one magnetic run in fifty ended in another state."}, "notes": ["A learned potential took the relaxation's first steps, and DFT finished it. No distortion of lower symmetry was looked for, except any that an order of spins or orbitals brings, so the crystal may be unstable against one.", "The values with spin–orbit coupling rest on a further run, with no atom moved and the spins started along c. All the others leave it out.", "The hull is built from a list of measured and predicted phases of these elements, in the same method. Most of those were relaxed by a learned potential and then loosely by DFT, which in a few left the potential's cell as it was.", "In our tests the cohesive energies of 22 transition metals missed by 0.4 eV per atom on average, and a compound carries its elements' errors in proportion.", "The states at the Fermi level are averaged over about 0.1 eV.", "The formation energy is relative to bcc V, bcc W and fcc Pd (ferromagnetic in r²SCAN, unlike the real metal; the moments lower that metal by about 10 meV per Pd atom).", "Our list of phases has no other structure of this formula, so none was compared.", "r²SCAN can give a metal moments that are too large, or that the real one lacks, and can choose the wrong order."], "structure": {"cell": {"a": 3.179, "b": 4.278, "c": 8.525}, "sites": [["V", "4k", 0, 0, 0.2529], ["W", "2b", 0.5, 0, 0], ["Pd", "2c", 0.5, 0, 0.5]], "relaxed_in": "r²SCAN", "before_relaxation": {"source": "a calculated one from the Alexandria database", "space_group": "Cmmm", "cell": {"a": 3.187, "b": 4.297, "c": 8.549}, "sites": [["V", "4k", 0, 0, 0.2521], ["W", "2b", 0.5, 0, 0], ["Pd", "2c", 0.5, 0, 0.5]]}}, "values": {"formation_energy_eV_per_atom": -0.113, "energy_above_hull_meV_per_atom": 66, "cohesive_energy_eV_per_atom": 5.47, "band_gap_eV": 0.0, "states_at_fermi_level_per_eV_per_atom": 0.83, "unenhanced_sommerfeld_coefficient_mJ_per_K2_per_mol_of_atoms": 1.95, "density_g_per_cm3": 11.24, "volume_Å3_per_atom": 14.49, "magnetic_order": "antiferromagnetic", "kind_of_order_is_decided_in_this_method": true, "net_moment_μB_per_formula_unit": 0.0, "formation_energy_with_spin_orbit_eV_per_atom": -0.107, "band_gap_with_spin_orbit_eV": 0.0, "states_at_fermi_level_with_spin_orbit_per_eV_per_atom": 0.84, "dimensions_of_bonding": 3, "is_polar": false, "nearest_neighbours_Å": {"V–Pd": 2.64, "W–W": 2.66}, "neighbours": {"V": "4 Pd (2 at 2.64 and 2 at 3.00 Å), 6 V (4 at 2.66 and 2 at 3.18 Å) and 4 W (2 at 2.68 and 2 at 3.04 Å)", "W": "6 W (4 at 2.66 and 2 at 3.18 Å) and 8 V (4 at 2.68 and 4 at 3.04 Å)", "Pd": "8 V (4 at 2.64 and 4 at 3.00 Å) and 4 Pd at 2.66 Å"}, "lowest_mixture_of_other_formulas": [{"formula": "V3Pd2", "space_group": "I4/mmm", "share_of_atoms": 0.625, "formation_energy_eV_per_atom": -0.228, "structure_is_from": "OQMD"}, {"formula": "VW2", "space_group": "I4/mmm", "share_of_atoms": 0.375, "formation_energy_eV_per_atom": -0.096, "structure_is_from": "OQMD"}], "energy_above_that_mixture_meV_per_atom": 66}, "run_times": {"relaxation_and_ground_state": ["The learned potential PET-OMat, first guess at the structure, which DFT may not use (4 atoms): 6 s on 4 vCPUs (AMD EPYC).", "r²SCAN single point, 13 runs: from 5 s (4 atoms, 972 k-points, light settings) to 54 s (8 atoms, 400 k-points, spin-polarised, light settings) on 4 vCPUs, summing to 4.0 min.", "r²SCAN single point, 6 runs (8 atoms, spin-polarised): from 11 s (512 k-points, light settings) to 54 s (2,352 k-points) on 16 vCPUs, summing to 2.6 min.", "r²SCAN relaxation, 2 runs (4 atoms, 6 steps): 8 s (576 k-points) and 31 s (648 k-points) on 4 vCPUs.", "r²SCAN relaxation, 4 runs: from 23 s (8 atoms, 400 k-points, spin-polarised, 6 steps) to 44 s (8 atoms, 2,352 k-points, spin-polarised, 5 steps) on 16 vCPUs (Intel Xeon), summing to 2.2 min.", "r²SCAN single point with band energies (8 atoms, 2,352 k-points, bands at 340 k-points, spin-polarised): 75 s on 16 vCPUs (Intel Xeon).", "r²SCAN single point with density of states (8 atoms, 200 k-points, 1,600-point k-mesh for the density of states, spin-polarised): 20 s on 16 vCPUs (Intel Xeon).", "r²SCAN+SOC single point with density of states (8 atoms, 200 k-points, 1,600-point k-mesh for the density of states): 57 s on 16 vCPUs (Intel Xeon).", "Together these used 2.3 vCPU-hours."]}}